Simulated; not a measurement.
{"formula": "IrSBr", "space_group": "Pmmn", "property": "effective masses", "method": {"name": "r²SCAN+rVV10 without spin–orbit coupling or phonons, as the bare bands' conductivity masses, averaged over each edge's carriers at 300 K", "program": "The DFT code and BoltzTraP2 26.3.1"}, "notes": ["The layers lie in the ab plane.", "A carrier's mass is the harmonic mean over directions.", "The distance to the next band is the least at one k-point, among the states within 0.1 eV of the edge.", "Spin–orbit coupling on its heavy atoms can change the masses markedly.", "Coordinates of k are in the reciprocal axes of the conventional cell.", "The remaining notes are on the crystal's structure and ground state.", "The ground state's two gaps alone don't show whether spin–orbit coupling has inverted the bands."], "caution": "Some of these results are doubtful; see the notes after them.", "values": {"electron_mass_mₑ": 0.22, "electron_masses_by_direction_mₑ": {"along b": 0.074, "along a": 2.4, "along c": 15}, "electron_mass_within_layers_mₑ": 0.14, "electron_density_of_states_mass_mₑ": 2.2, "effective_density_of_conduction_states_at_300_K_per_cm3": 8.2e+19, "conduction_bottom_at": "zone-boundary point k = (0, 0, 0.5)", "distance_to_the_next_conduction_band_eV": 0.0, "hole_mass_mₑ": 0.19, "hole_masses_by_direction_mₑ": {"along b": 0.072, "along c": 1.1, "along a": 1.3}, "hole_mass_within_layers_mₑ": 0.14, "hole_density_of_states_mass_mₑ": 0.43, "effective_density_of_valence_states_at_300_K_per_cm3": 7e+18, "valence_top_at": "zone-boundary point k = (0, 0, 0.5)", "distance_to_the_next_valence_band_eV": 0.78}, "structure": {"origin_choice": 2, "cell": {"a": 3.589, "b": 4.602, "c": 7.973}, "sites": [["Ir", "2a", 0.25, 0.25, 0.1273], ["S", "2b", 0.25, 0.75, 0.0603], ["Br", "2b", 0.25, 0.75, 0.6467]], "relaxed_in": "r²SCAN+rVV10", "starting_structure": "a calculated one, made by putting other elements into a structure from the Materials Project or the Crystallography Open Database and relaxing it with the learned potential PET-OMat"}, "ground_state": {"method": "r²SCAN+rVV10", "program": "dft", "energy_above_hull_meV_per_atom": 25, "magnetic_order": "none"}, "notes_on_the_results": {"notes": ["HSE06 puts the conduction bottom near k = (0.37, 0, 0.4), so the electrons' masses may differ from these.", "The gap of these bands, 0.31 eV, is well under HSE06's with spin–orbit coupling, 1.22, so a light band's mass is probably too light.", "A check of the slopes at some points suggests that the interpolation makes the holes about 8% too heavy.", "The remaining notes are on the crystal's structure and ground state.", "In r²SCAN+rVV10, a gap as narrow as this crystal's is often half the real one, or less."], "on_the_method": {"known_error": "These bands' gap is far from HSE06's, which our tests don't cover, and a light band's mass can then be off by a factor of two or more."}}, "run_times": {"this_property": ["r²SCAN+rVV10 single point with band energies, 2 runs (6 atoms, 168 k-points): 16 s (bands at 160 k-points) and 18 s (bands at 80 k-points) on 4 vCPUs (Intel Xeon).", "r²SCAN+rVV10 single point with band energies, 4 runs (6 atoms, 168 k-points): from 4 s (bands at 243 k-points) to 6 s (bands at 320 k-points) on 16 vCPUs, summing to 19 s.", "BoltzTraP2, band interpolation and Boltzmann transport (6 atoms, 3 bands, 702 irreducible k-points): 44 s on 4 vCPUs (Intel Xeon).", "Together these used 10 vCPU-minutes."]}}